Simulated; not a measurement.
{"formula": "Rb2HgTeS", "space_group": "P2_1/m", "property": "band gap under pressure", "method": {"name": "r²SCAN+rVV10, from cells of slightly less and more volume with the shape and atoms relaxed, at 0 K", "program": "dft", "known_error": "In our tests of r²SCAN on nine mostly stiff crystals without moments, the gap's dE/d ln V was on average 1.0 eV from the measured one and its dE/dP 7 meV per GPa, though a soft crystal's error per GPa can be many times that."}, "notes": ["The slopes leave out spin–orbit coupling, which can change them.", "The remaining notes are on the crystal's structure and ground state.", "The gap in r²SCAN+rVV10 is typically 20 to 30% too narrow, by our tests."], "caution": "Some of these results are doubtful; see the notes after them.", "values": {"gap_slope_with_pressure_meV_per_GPa": 52.5, "gap_slope_with_log_volume_eV": -0.74, "least_direct_gap_slope_with_log_volume_eV": -0.74, "hydrostatic_bulk_modulus_GPa": 14.1}, "structure": {"cell": {"a": 8.22, "b": 4.623, "c": 10.373, "beta": 106.4}, "sites": [["Rb", "2e", 0.1783, 0.25, 0.3945], ["Rb", "2e", 0.2188, 0.25, 0.9672], ["Hg", "2e", 0.5173, 0.25, 0.7405], ["Te", "2e", 0.6885, 0.25, 0.3028], ["S", "2e", 0.8211, 0.25, 0.8213]], "relaxed_in": "r²SCAN+rVV10", "starting_structure": "a calculated one from the Alexandria database"}, "ground_state": {"method": "r²SCAN+rVV10", "program": "dft", "energy_above_hull_meV_per_atom": 25, "band_gap_eV": 1.22, "band_gap_with_spin_orbit_eV": 1.2, "magnetic_order": "none"}, "notes_on_the_results": {"notes": ["With 2% less and more volume (steps of 0.02 in ln V), and the shape and atoms relaxed, the pressure changes by +0.28 and −0.29 GPa, which is a bulk modulus of 14.1 GPa. Each 1% of volume changes a by 0.49%, b by 0.05% and c by 0.65%, and the angles too.", "The r²SCAN+rVV10 gap changes by +15 meV when squeezed and by −14 meV when stretched, so dE/d ln V is −0.74 eV and dE/dP is 52.5 meV per GPa.", "The gap stays direct, so the least direct gap has nearly the same slope.", "A slope of under 1 eV in the volume is within the method's error, so even its sign is unsure."]}, "run_times": {"this_property": ["r²SCAN+rVV10 relaxation in a fixed cell, 9 runs (10 atoms, 96 k-points): from 6 s (1 step) to 24 s (5 steps) on 16 vCPUs, summing to 2.1 min.", "r²SCAN+rVV10 single point with band energies, 3 runs (10 atoms, 30 k-points, bands at 34 k-points): 4 to 6 s each on 16 vCPUs, summing to 15 s.", "Together these used 37 vCPU-minutes."]}}